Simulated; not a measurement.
{"step": "CH3C(C)C(CH)CH3* + O* → CH3C(C)C(C)CH3* + OH*", "face": "Ru(10-11)", "about": "Part of a network of reactions for the thermal atomic layer deposition of Ru on itself. The slab was cut from the crystal at rev-vdW-DF2's lattice (a = 2.711, c = 4.276 Å), and is 6.5 Å thick, with its lowest 50% of atoms held. In rev-vdW-DF2 its surface energy is 10% above that of the lowest face that was tried, (0001). In rev-vdW-DF2's tests of this slab with Cl, CO and an adatom, a finer k-mesh than the energies' moved an energy of adsorption by up to 0.02 eV (1.0%), a wider cell (where the site was the same) by 0.008 eV (0.4%), and more held layers by 0.09 eV (4.8%), where the percentages are of those energies' mean size.", "method": "Plane-wave PAW DFT in our DFT code. rev-vdW-DF2 made the structures and vibrations, from starts that learned potentials proposed, and r²SCAN+rVV10, optB88-vdW and RPBE are single points on those structures. optB88-vdW is close kin to rev-vdW-DF2, so their agreement shows little, and RPBE has no dispersion, so it binds large fragments too weakly. A star marks what is adsorbed. Each fragment is alone in its cell on a clean face, where a film that grows is crowded and rough. Energies are electronic, with no zero-point energy unless they say so. The slab is Ru56, with its lowest 28 atoms held, in a cell of 0.93 nm² by 25 Å, with a dipole correction. Its k-mesh is 2×2 shifted for structures and 3×3 for energies, which are extrapolated from a Gaussian smearing of 0.2 eV. Each energy had a search for lower electronic states. rev-vdW-DF2's also tested for a magnet, and the other methods have spin only where it found one. Wavenumbers are with the slab held still, so by the reduced mass the stretch of a bond to one of its atoms is too low, by up to about half where that atom is much the lighter. Reactants and products are each at their lowest found, and apart, from runs that aren't among those timed here. Atoms count as bonded within 1.22 times the sum of their covalent radii plus 0.1 Å, and hollows of different stacking aren't told apart.", "search": "The learned potential PET-MAD began 18 scans and 40 guesses with the bonds half made, and refined the lowest, which it also tried at 24 other places. Another learned potential climbed from 32 copies of the lowest tops. DFT tried 3 of the lowest paths, and a lower one may exist. Moves between sites and conformers are taken to be faster than the step. One calculator jumped between all these structures, which is the likely cause of any warning on its trajectory's energy.", "known_errors": ["Against 15 barriers of small molecules on Ru, Rh, Ir and NiAl, derived from measurements (three are those of functionals that match molecular beams, one of them RPBE), the mean absolute error was 0.41 eV (46% of the mean size) in rev-vdW-DF2, 0.50 (55%) in r²SCAN+rVV10, 0.35 (39%) in optB88-vdW and 0.16 (18%) in RPBE. On average rev-vdW-DF2 put the 7 from the gas 0.56 eV (77%) too low, the 5 splittings on the surface 0.29 eV (31%) too low and the 3 recombinations 0.28 eV (22%) too high. In rev-vdW-DF2, 29 differences between them of over 0.2 eV (0.87 on average) were 58% off, and 86% had the right sign. So rev-vdW-DF2 missed our pass mark (0.2 eV and 25%, with differences under 50% off and 85% right in sign). RPBE met it. Trends between faces are barely tested. No measured case had a halogen, a precursor or a large ligand, or was on Mo or a silicide.", "A random 162 steps were searched again on PET-MAD alone, about three times as hard and from another seed. In rev-vdW-DF2 its top was over 0.1 eV lower (about 14% of a typical barrier) in 24, and that much higher in 11. Only 10 of the lower ones were converged saddles that lead to the products, and those were at most 0.5 eV lower.", "As a test of the program alone, VASP made r²SCAN+rVV10 single points on the same structures for 1099 steps of smaller fragments without spin. Its barriers differed from our DFT code's by a mean 0.004 eV (0.6% of their mean size), and by at most 0.03."], "outcome": "The top is a saddle that was converged on DFT's forces, with a negative curvature along its mode. DFT relaxations from its two sides gave the structures before and after it. Those could stop at 0.05 eV/Å, so either may be a shelf and no true minimum.", "top_above_the_reactants_eV": {"rev-vdW-DF2": 1.37, "r²SCAN+rVV10": 1.44, "optB88-vdW": 1.42, "RPBE": 1.4, "range": "0.07 eV, 5% of their mean size (0.07 eV without RPBE)"}, "reaction_energy_eV": {"rev-vdW-DF2": 0.07, "r²SCAN+rVV10": -0.01, "optB88-vdW": 0.09, "RPBE": 0.13, "range": "0.14 eV, of values near zero (0.10 eV without RPBE)", "signs": "too near zero to tell"}, "rates": {"about": "By transition-state theory, at kT/h over the highest in free energy of the top and the two sides, with no tunnelling, diffusion or count of equivalent paths. Where two fragments meet, a constant is per site, and is to be multiplied by both coverages. The adsorbate's atoms vibrate harmonically on a rigid slab, with imaginary modes and those under 50 cm⁻¹ raised to that, which understates the entropy of what is loosely bound.", "°C": [200, 300, 400], "forward": {"rev-vdW-DF2_zero_point_change_to_the_top_eV": -0.13, "rev-vdW-DF2_prefactor_over_the_top_at_300_°C_per_s": "1.2e+13", "log10_rate_constant_per_s": {"rev-vdW-DF2": [-0.2, 2.1, 3.8], "r²SCAN+rVV10": [-0.9, 1.6, 3.3], "optB88-vdW": [-0.7, 1.8, 3.5], "RPBE": [-0.5, 1.9, 3.7], "range": [0.7, 0.5, 0.5], "range_without_RPBE": [0.7, 0.5, 0.5]}}, "backward": {"rev-vdW-DF2_zero_point_change_to_the_top_eV": -0.14, "rev-vdW-DF2_prefactor_over_the_top_at_300_°C_per_s": "4.1e+12", "log10_rate_constant_per_s": {"rev-vdW-DF2": [0.2, 2.4, 3.9], "r²SCAN+rVV10": [-1.3, 1.2, 2.9], "optB88-vdW": [0.0, 2.2, 3.8], "RPBE": [0.6, 2.7, 4.2], "range": [1.9, 1.5, 1.3], "range_without_RPBE": [1.5, 1.2, 1.0]}}}, "in_rev-vdW-DF2": {"apart": {"CH3C(C)C(CH)CH3*": "C to 4 Ru; C to 1 Ru (×2); C to 3 Ru", "O*": "O to 3 Ru", "CH3C(C)C(C)CH3*": "C to 4 Ru (×2); C to 1 Ru (×2)", "OH*": "O to 3 Ru"}, "along_the_path": {"before": {"eV_against_the_top_on_the_structures_mesh": -1.11, "parting_C8–H9_Å": 1.11, "forming_H9–O14_Å": 2.4, "bonded": "C to 4 Ru; C to 1 Ru (×2); C to 3 Ru; O to 3 Ru"}, "top": {"eV_against_the_top_on_the_structures_mesh": 0.0, "parting_C8–H9_Å": 1.48, "forming_H9–O14_Å": 1.3, "bonded": "C to 4 Ru; C to 1 Ru (×2); C to 3 Ru; H to 1 Ru; O to 3 Ru"}, "after": {"eV_against_the_top_on_the_structures_mesh": -0.75, "parting_C8–H9_Å": 2.76, "forming_H9–O14_Å": 0.98, "bonded": "C to 4 Ru; C to 1 Ru (×2); C to 3 Ru; O to 2 Ru"}}, "at_the_top": {"bonds_to_the_slab_Å": {"C1–Ru(s)": [2.1, 2.15, 2.18, 2.19], "C2–Ru(s)": [2.31], "C7–Ru(s)": [2.42], "C8–Ru(s)": [2.0, 2.13, 2.15], "H9–Ru(s)": [1.94], "O14–Ru(s)": [2.04, 2.17, 2.17]}, "own_bonds_Å": {"C1–C2": 1.46, "C2–C3": 1.51, "C2–C7": 1.48, "C7–C8": 1.43, "C7–C10": 1.5}, "bader_charge_e": -1.61, "bader_charges_e": {"C1": -0.56, "C2": -0.06, "C3": 0.03, "C7": -0.04, "C8": -0.57, "C10": 0.03, "O14": -0.93}, "work_function_eV": {"clean": 5.2, "with_it": 4.47}, "d_band_centre_of_the_bonded_atoms_when_clean_eV": -1.38, "largest_move_of_a_slab_atom_Å": 0.1, "wavenumbers_cm-1": "1644i 96 119 136 180 216 247 258 274 281 304 332 390 465 479 513 525 566 611 748 834 930 961 982 996 1069 1205 1238 1304 1345 1354 1368 1408 1421 1425 1435 2909 2919 2975 2989 3002 3033", "structure_Å": "C1 0.00 0.00 0.88; C2 0.89 0.51 1.92; C3 0.42 1.49 2.96; H4 -0.50 1.99 2.64; H5 0.22 0.96 3.91; H6 1.18 2.27 3.17; C7 2.15 -0.24 2.13; C8 2.31 -1.39 1.30; H9 2.39 -2.81 1.70; C10 3.00 0.02 3.34; H11 3.93 -0.55 3.29; H12 2.45 -0.28 4.26; H13 3.25 1.09 3.44; O14 2.36 -4.07 1.39; Ru(s) 1.17 1.36 -0.21; Ru(s) 1.15 -1.36 -0.33; Ru(s) -1.50 1.36 0.03; Ru(s) -1.48 -1.36 0.05; Ru(s) 3.42 -0.01 0.09; Ru(s) 3.43 -2.72 0.07; Ru(s) 1.17 -4.09 -0.27; Ru(s) 3.38 -5.43 0.05"}}, "run_times": ["a search for a fragment's poses with the learned potential PET-MAD (69 atoms): 489 s on 16 vCPUs (AMD EPYC).", "a search for a step's saddles with the learned potential PET-MAD (70 atoms): 1,444 s on 16 vCPUs (AMD EPYC).", "rev-vdW-DF2 search for a saddle and its ends in our DFT code, with the learned potential PET-MAD choosing the steps, 2 runs (70 atoms): 503 to 643 s each on 16 vCPUs (Intel Xeon).", "rev-vdW-DF2 relaxation of a slab in our DFT code (56 atoms): 27 s on 16 vCPUs (AMD EPYC).", "rev-vdW-DF2 single point on a slab in our DFT code, with a search for lower electronic states, 3 runs (56 to 70 atoms): 19 to 386 s each on 16 vCPUs (AMD EPYC).", "r²SCAN+rVV10 single point on a slab in our DFT code, with a search for lower electronic states, 2 runs (56 to 70 atoms): 107 to 170 s each on 16 vCPUs (AMD EPYC).", "optB88-vdW single point on a slab in our DFT code, with a search for lower electronic states, 2 runs (56 to 70 atoms): 68 to 201 s each on 16 vCPUs (Intel Xeon).", "RPBE single point on a slab in our DFT code, with a search for lower electronic states, 2 runs (56 to 70 atoms): 29 to 48 s each on 16 vCPUs (AMD EPYC).", "searches for saddles and their ends with a learned potential, and not DFT (70 atoms): 25 s on one shared H100.", "rev-vdW-DF2 force constants of an adsorbate by finite differences in our DFT code, 3 runs (70 atoms): 343 to 674 s each on 16 vCPUs (AMD EPYC, Intel Xeon)."]}